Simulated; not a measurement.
{"formula": "Ta2O5", "space_group": "C2/c", "property": "point defect", "of": {"defect": "interstitial Si"}, "method": {"name": "HSE06 supercell at one k-point, with the atoms relaxed from where r²SCAN left them after a search in PBEsol, and corrected for its size, with r²SCAN's changes of energy in a larger supercell of 168 atoms", "program": "VASP 6.6.1, with our DFT code for the band gap and the permittivities, and pydefect 0.10.1 for the correction", "known_error": "This sort of defect wasn't checked systematically, but donors' levels deeper than 0.1 eV were 0.3 eV from measured ones on average, and anion vacancies' 0.5 eV; those tests had no larger supercell and no relaxation in the hybrid. This method failed a later check on impurities of many sorts, though it would have passed without the cases in Ge. It missed 11 of 52 measured levels, and we allowed at most a fifth. With each missed one put at a band edge, it was off by 17% of the gap on average, and a guess of mid-gap by 24%. That leaves out 54 more, which it hadn't settled or hadn't been run for. Of the 33 in hosts other than Ge it missed 2, and was off by 9%, against that guess's 24%."}, "notes": ["Charges from +4 to 0 were calculated, in a supercell of 70 atoms whose images lie 9.7 Å apart. There, at one mean-value k-point, away from Γ, VASP relaxed 37 defect structures with PBEsol, and then, with r²SCAN, the best at each charge that the defect held. A relaxation stops, often at its first step in the second functional, once it is predicted to gain under 4 meV more in the first or 8 meV in the second, and that gain is counted. One that runs out of steps may have up to 50 meV left. The size correction (after Kumagai and Oba) uses a static permittivity of 20 to 47 by axis.", "Each charge's spin was chosen at a k-point that splits degenerate levels, and in PBEsol unless another came close there, so a higher one may be the true one. Only its likeliest places were calculated, so a lower one may have been missed. Only the nearest neighbours are listed, so longer bonds may be left out.", "In such a compound of Ta, HSE06's gap may be too wide as well as too narrow, and the levels' depths err with it.", "The remaining notes are on the crystal's structure and ground state.", "In a wide-gap oxide of Ti, V, Nb, Ta, Mo or W, the gap in r²SCAN is typically 0 to 15% below the measured edge of absorption, by our tests."], "caution": "Some of these results are doubtful; see the notes after them.", "structure": {"cell": {"a": 12.82, "b": 4.867, "c": 5.534, "beta": 103.83}, "sites": [["Ta", "8f", 0.1403, 0.2463, 0.2653], ["O", "4e", 0, 0.1032, 0.25], ["O", "8f", 0.1103, 0.4452, 0.975], ["O", "8f", 0.2049, 0.0707, 0.6276]], "relaxed_in": "r²SCAN", "starting_structure": "a calculated one from the Open Quantum Materials Database"}, "values": {"host_band_gap_eV": 4.7, "stable_charges": null, "transition_levels": [{"charges": "+4/+3", "above_valence_band_eV": 3.92, "below_conduction_band_eV": 0.79}, {"charges": "+3/+2", "above_valence_band_eV": null, "below_conduction_band_eV": null}, {"charges": "+2/+1", "above_valence_band_eV": null, "below_conduction_band_eV": null}, {"charges": "+1/0", "above_valence_band_eV": null, "below_conduction_band_eV": null}], "capture_of_a_carrier": {"charge_before": 3, "captures": "hole", "zero_phonon_line_eV": 3.92, "relaxation_energy_eV": 1.0, "mean_phonon_energy_meV": 81, "huang_rhys_factor": 12.3, "classical_barrier_to_nonradiative_capture_eV": 2.12, "emission_peak_if_radiative_eV": 2.92, "emission_width_at_300_K_eV": 0.7}}, "ground_state": {"method": "r²SCAN", "program": "our DFT code", "energy_above_hull_meV_per_atom": 0, "magnetic_order": "none"}, "notes_on_the_results": {"notes": ["VASP then relaxed the perfect cell and five of the defect's structures in HSE06, on the same lattice. The perfect cell's atoms moved by up to 0.04 Å, which gained 0.08 eV, and the defect's structures were given the same moves beforehand. The valence-band top is the perfect cell's highest level, moved by r²SCAN's step from its k-point to the true top. The gap of 4.70 eV is HSE06's by our DFT code on r²SCAN's structure, plus the 0.01 eV by which relaxing widened it at the cell's k-point. These values leave out spin–orbit coupling, which narrows the ground state's gap by 0.04 eV.", "With r²SCAN, VASP also relaxed the states that are stable or nearly so in a larger supercell, of 168 atoms whose images lie 12.8 Å apart, and corrected them likewise. That changed their energies by +0.26 eV at +4 and +0.09 eV at +3. HSE06 wasn't run in that cell, and its energies at those charges are given the same changes. A still larger cell might move a level by up to as much again, either way.", "As the Fermi level rises through the gap, the defect's charge seems to go from +4 to +3, then +2, then +1, then 0. (+4/+3) lies 3.92 eV above the valence-band top and 0.79 eV below the conduction-band bottom. (+3/+2) isn't settled: at a charge of +2, a further electron may well be held like the one before it, but this method can't show by how much. (+2/+1) isn't settled: at a charge of +2, a further electron may well be held like the one before it, but this method can't show by how much. (+1/0) isn't settled: at a charge of +1, a further electron may well be held like the one before it, but this method can't show by how much. It isn't known whether the defect can turn negative.", "Counting from the valence-band top, the study from r²SCAN's energies, in HSE06's gap of 4.69 eV on r²SCAN's structure, has (+4/+3) at 3.70 eV; (+3/+2) not settled; (+2/+1) not settled; (+1/0) not settled. That study's energy at a charge of +3 isn't plain r²SCAN's, whose self-interaction tends to spread a carrier. The trapped electron's energy is taken from its orbital, as calculated in the same structure without that carrier. Not all of that study's levels are settled.", "At a charge of +3, with one unpaired electron and 80% of the atoms' spin on one Ta, it has 6 O at 1.74 to 1.96 Å. At a charge of +4, it has 6 O at 1.75 to 1.91 Å.", "At a charge of +2 it can rearrange, but the best such structure that was found misses being stable by 0.35 eV where it comes nearest: it has 6 O at 1.73 to 1.88 Å.", "The defect's own relaxation in HSE06 gained 0.03 eV at +4, 0.03 eV at +3, 0.07 eV at +2, 0.03 eV at +1 and 0.03 eV at 0. With self-interaction taken out, the study in r²SCAN traps an electron 0.99 eV from the conduction-band bottom, at a charge of +3. Methods can differ by half an eV or more on such a carrier, even on one structure.", "At a charge of +3 the defect can capture a hole from the valence-band top, which frees 3.92 eV. The atoms then move, by 2.1 amu^½ Å in mass-weighted distance, and give 1.00 eV to phonons, so the emission peaks at 2.92 eV. Of that relaxation, 0.38 eV is the correction for the cell's size, mostly for the ions' polarisation beyond it. The motion and its forces are only those within the cell. By the forces that set off that motion, the phonons' mean energy is 81 meV, and so the Huang–Rhys factor is 12. That makes the band 0.67 eV wide at half its height in the cold, and 0.70 eV at 300 K. The two states' parabolas cross 2.1 eV up, which is the classical barrier to capture without light. Any error in HSE06's gap passes into these energies. Stiff modes rule the phonons' mean energy, so the Huang–Rhys factor is a lower bound. In our one test, HSE06 put the emission of C in GaN 0.6 eV too low.", "These further numbers aren't settled. By HSE06's own states, at +4, +3, +2, +1 and 0, the metastable (+1/0) lies 0.73 eV below the conduction-band bottom, (+3/+2) lies 0.11 eV inside the conduction band and (+2/+1) lies 1.66 eV inside the conduction band.", "This defect has no settled list of stable charges in HSE06, so the functionals aren't compared on those, or on whether it has donor or acceptor levels. The one level that can be compared is (+4/+3): r²SCAN and HSE06 put it 79% and 83% of the way up their gaps, and differ by 4% of the gap. Levels that aren't settled in r²SCAN or HSE06 are left out of this comparison, and the functionals may differ more on those. These results aren't independent: the hybrid starts from r²SCAN's structures and spins and tries no other charge, and r²SCAN takes HSE06's band edges. The defect wasn't calculated in DD-RSH-CAM.", "Across a series of dopants between the atoms in this crystal, r²SCAN, HSE06 and DD-RSH-CAM mostly agree on the trend of the levels that all three give as values. Among 7 dopants, 13 pairs of those levels have the same charges and lie at least 5% of the gap apart in some functional, and all three put 11 of these pairs in the same order. That leaves out any level that one of them doesn't settle, on which they may agree less. On whether a dopant can turn positive, negative, both or neither anywhere in the gap, they agree for 6 of the 6 whose stable charges all three give."]}, "run_times": {"this_property": ["Our DFT code, r²SCAN single point (14 atoms, 60 k-points): 4 s on 4 vCPUs (AMD EPYC).", "Our DFT code, HSE06 single point with band energies (14 atoms, 36 k-points, bands at 7 k-points): 61 s on 16 vCPUs (AMD EPYC).", "Our DFT code, r²SCAN single point with band energies (14 atoms, 120 k-points, bands at 4 k-points): 8 s on 4 vCPUs (AMD EPYC).", "Our DFT code, r²SCAN DFPT Γ-point phonons, permittivity and Born charges with their ground state (14 atoms, 60 k-points, further k-points of its own for the field's response): 23 s on 16 vCPUs (AMD EPYC).", "pydefect, finite-size charge corrections, 43 runs: 1 to 8 s each on 4 vCPUs (AMD EPYC), summing to 1.8 min.", "Its runs, timed or not, include those on the perfect crystal, and the semilocal search for the defect's structures."]}}